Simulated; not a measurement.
{"formula": "Y3CuGa2", "space_group": "Pnma", "property": "electric field gradients and quadrupole couplings", "method": {"name": "r²SCAN", "program": "dft", "known_error": "In our tests on 74 crystals, none a known magnet or with a U, 83 quadrupole couplings lay typically 10% from the measured ones, but small ones can be far off, and in four salts with nearly degenerate d orbitals Fe's Mössbauer splittings were mostly 1.6 to 3 times too large."}, "notes": ["The gradients are for atoms at rest. Vzz is the tensor's principal value of largest size. A coupling is the size of eQVzz/h, for the isotope's tabulated quadrupole moment Q (Stone, IAEA, INDC(NDS)-0833, 2021). A site's number counts its element's sites in the structure's order.", "The gradients are those of the magnetic state, whose order, uneven filling of the orbitals or slight distortion can give a site a gradient or an asymmetry that the structure's symmetry forbids. Where it makes a site's atoms differ, the largest is given. An NQR line leaves out the hyperfine field of that order, which would split it."], "caution": "The crystal's structure or ground state is in some doubt; see the notes after the results.", "structure": {"cell": {"a": 11.717, "b": 4.223, "c": 11.319}, "sites": [["Y", "4c", 0.0539, 0.25, 0.1302], ["Y", "4c", 0.2181, 0.25, 0.803], ["Y", "4c", 0.3755, 0.25, 0.063], ["Cu", "4c", 0.1247, 0.25, 0.3809], ["Ga", "4c", 0.3095, 0.25, 0.5015], ["Ga", "4c", 0.4816, 0.25, 0.8179]], "relaxed_in": "r²SCAN", "starting_structure": "a calculated one from the Alexandria database"}, "values": {"sites": {"Y1": {"Vzz_1e21_V_per_m2": -2.58, "asymmetry": 0.73}, "Y2": {"Vzz_1e21_V_per_m2": -4.83, "asymmetry": 0.08}, "Y3": {"Vzz_1e21_V_per_m2": 4.87, "asymmetry": 0.06}, "Cu": {"Vzz_1e21_V_per_m2": 7.1, "asymmetry": 0.17, "Vzz_axis": "at 89° to its shortest bond (to Ga)", "isotope": "63Cu", "quadrupole_coupling_size_MHz": 37.8, "highest_NQR_line_MHz": 19.0}, "Ga1": {"Vzz_1e21_V_per_m2": -2.92, "asymmetry": 0.39, "isotope": "69Ga", "quadrupole_coupling_size_MHz": 12.1, "highest_NQR_line_MHz": 6.2}, "Ga2": {"Vzz_1e21_V_per_m2": 3.7, "asymmetry": 0.69, "isotope": "69Ga", "quadrupole_coupling_size_MHz": 15.3, "highest_NQR_line_MHz": 8.24}}}, "ground_state": {"method": "r²SCAN", "program": "dft", "energy_above_hull_meV_per_atom": 25, "magnetic_order": "ferromagnetic", "kind_of_order_is_decided_in_this_method": false}, "notes_on_the_results": {"notes": ["By Löwdin's projections, Cu's d orbitals hold 9.67 electrons, and dxy + dx²−y² − (dxz + dyz)/2 − dz² is −0.03, with z along the axis of Vzz. These counts move charge from anions to cations, so they compare only between sites with like neighbours, and to about 0.03 electron. A positive imbalance makes Vzz more positive, but uneven p orbitals, which aren't counted, often outweigh it.", "At Y1, Y2, Y3, Ga1 and Ga2, a coarser mesh of k-points may change the gradient by up to a quarter, or by 0.04 × 10²¹ V/m² where it is small.", "The remaining notes are on the crystal's structure and ground state.", "The magnetic order is undecided, since a rougher run with opposed spins, which are slight within the atomic spheres, ended near or below parallel spins and wasn't followed up. DFT often gives a metal weak moments that the real one lacks, so this one's may not be real."]}, "run_times": {"this_property": ["r²SCAN single point with electric field gradients, 2 runs (24 atoms, spin-polarised): 2.8 min (162 k-points) and 7.0 min (352 k-points) on 16 vCPUs (Intel Xeon).", "r²SCAN single point (24 atoms, 162 k-points, spin-polarised): 86 s on 16 vCPUs (AMD EPYC).", "Together these used 3.0 vCPU-hours."]}}